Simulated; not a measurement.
{"formula": "Cu17Mg7O24", "space_group": "Pmm2", "property": "band gap", "method": {"name": "HSE06, without phonons or spin–orbit coupling", "program": "dft", "known_error": "In our tests on nine magnetic oxides of copper, HSE06's gap was always wider than the measured one, by 1.4 eV on average."}, "notes": ["Whether the gap is direct is left open, since the calculated cell is nearly 4 copies of a smaller one, whose bands it folds together.", "Excitations within a partly filled d shell can absorb light far below this gap.", "The remaining notes are on the crystal's structure and ground state.", "r²SCAN can choose the wrong magnetic order, or give one to a crystal that really has none."], "structure": {"cell": {"a": 7.964, "b": 9.4, "c": 6.392}, "sites": [["Cu", "1a", 0, 0, 0], ["Cu", "2g", 0, 0.3373, 0.1069], ["Cu", "2g", 0, 0.3371, 0.601], ["Cu", "2h", 0.5, 0.3364, 0.1063], ["Cu", "2h", 0.5, 0.3365, 0.6089], ["Cu", "4i", 0.248, 0.1639, 0.7734], ["Cu", "4i", 0.2496, 0.1639, 0.2746], ["Mg", "1a", 0, 0, 0.4992], ["Mg", "1c", 0.5, 0, 0.5008], ["Mg", "1c", 0.5, 0, 1.001], ["Mg", "2f", 0.2496, 0.5, 0.879], ["Mg", "2f", 0.2507, 0.5, 0.3786], ["O", "1b", 0, 0.5, 0.424], ["O", "1b", 0, 0.5, 0.9272], ["O", "1d", 0.5, 0.5, 0.4292], ["O", "1d", 0.5, 0.5, 0.9279], ["O", "2e", 0.2416, 0, 0.9525], ["O", "2e", 0.2503, 0, 0.4521], ["O", "2g", 0, 0.1562, 0.7377], ["O", "2g", 0, 0.1585, 0.2555], ["O", "2h", 0.5, 0.1522, 0.2435], ["O", "2h", 0.5, 0.1516, 0.749], ["O", "4i", 0.2506, 0.3468, 0.6343], ["O", "4i", 0.2504, 0.3466, 0.1341]], "relaxed_in": "r²SCAN", "starting_structure": "a calculated one from the Materials Project"}, "values": {"band_gap_eV": 2.78, "gap_type": null, "least_direct_gap_eV": null, "sizes_of_the_largest_moments_within_atomic_spheres_μB": {"Cu": 0.76, "O": 0.18}}, "ground_state": {"method": "r²SCAN", "program": "dft", "energy_above_hull_meV_per_atom": 45, "band_gap_eV": 0.36, "magnetic_order": "ferrimagnetic"}, "run_times": {"this_property": ["HSE06 single point with band energies (48 atoms, 16 k-points, bands at 4 k-points, spin-polarised): 97 s on 32 vCPUs (AMD EPYC)."]}}